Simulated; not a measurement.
{"formula": "Ba2LaIrO6", "space_group": "Fm-3m", "property": "magnetic moments under pressure", "method": {"name": "r²SCAN, from cells of slightly less and more volume with the shape and atoms relaxed, at 0 K", "program": "dft", "known_error": "In our tests of r²SCAN on three strongly magnetic metals, the net moment's fall with pressure was within 12% of the measured one in two of them, but three times too small in YFe₂, and in 29 crystals whose d ln m/d ln V was 1 or more, another meta-GGA found no magnetic order in half, and typically differed by a factor of two in the rest."}, "notes": ["The values leave out spin–orbit coupling.", "The remaining notes are on the crystal's structure and ground state.", "Without a U, r²SCAN can turn an insulating oxide or halide with moments into a metal.", "The magnetic orders were compared without spin–orbit coupling, which is strong on Ir, and can change which is lowest.", "r²SCAN can give a metal moments that are too large, or that the real one lacks, and can choose the wrong order."], "caution": "The crystal's structure or ground state is in some doubt; see the notes after the results.", "structure": {"cell": {"a": 8.583}, "sites": [["Ba", "8c", 0.25, 0.25, 0.25], ["La", "4a", 0, 0, 0], ["Ir", "4b", 0.5, 0.5, 0.5], ["O", "24e", 0.2718, 0, 0]], "relaxed_in": "r²SCAN", "starting_structure": "a calculated one from the Materials Project"}, "values": {"log_moment_slope_with_log_volume": 0.07, "hydrostatic_bulk_modulus_GPa": 138}, "ground_state": {"method": "r²SCAN", "program": "dft", "energy_above_hull_meV_per_atom": 0, "magnetic_order": "ferromagnetic"}, "notes_on_the_results": {"notes": ["With 2% less and more volume (steps of 0.02 in ln V), and the shape and atoms relaxed, in the same magnetic order, the pressure changes by +2.89 and −2.64 GPa, which is a bulk modulus of 138 GPa.", "The integral of the spin density's size, which is 0.21 μB per atom, changes by −0.15% when squeezed and by +0.15% when stretched, so d ln m/d ln V is 0.07. The net moment doesn't change.", "The remaining notes are on the crystal's structure and ground state.", "The Ir ions lie on a symmetry axis and, by a rough count from the net moment, may have their d level partly filled. Uniform strains that split it led to no clearly lower state, but no run started from a Jahn–Teller distortion that alternates from ion to ion. So r²SCAN could have missed a gap that needs such a distortion, or an order of the orbitals or charges.", "Spin–orbit coupling takes the ground state's density of states at the Fermi level from 0.33 to 0.26 per eV per atom.", "By the formula's charges, its Ir has four 5d electrons, and in an octahedron spin–orbit coupling usually leaves such an ion with no moment (J = 0). So the real crystal may well have no moments on Ir, and no order of them. In our tests K₂OsBr₆ and Ba₂YIrO₆ kept their moments even with the coupling, though both are really non-magnetic (Warzanowski et al., doi:10.1103/PhysRevB.108.125120, 2023; and Hammerath et al., arXiv:1707.06027, 2017)."]}, "run_times": {"this_property": ["r²SCAN relaxation in a fixed cell, 3 runs (10 atoms, 8×8×8 k-mesh, spin-polarised): from 15 s (3 steps) to 17 s (1 step) on 16 vCPUs (AMD EPYC), summing to 48 s."]}}